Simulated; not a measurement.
{"formula": "KNH2SO3", "space_group": "Pbcm", "property": "surface energy and band edges", "of": {"face": "(1 0 0)", "termination": "K, with N at 0.35 Å beneath it as cut"}, "method": {"name": "r²SCAN on a slab, with HSE06 for the band edges that are marked so", "program": "dft", "known_error": "In our tests on ten faces, ionisation energies were on average 0.4 eV off in HSE06 and 0.8 in r²SCAN, and up to 1.1 and 1.7 too low (MgO), and seven faces' affinities 0.3 and 0.4 eV off on average, and up to 0.9 and 1.2; the surface energy is untested."}, "notes": ["The band edges are the crystal's own, and leave out the face's states in the gap.", "The cut breaks 11.8 K–N (3.03 Å) and 11.8 K–O (2.92 Å) bonds per nm², for the two new faces together.", "The slab is bare and stoichiometric. A learned potential (PET-OMat) chose its cut and starting positions, from which r²SCAN relaxed it, with its middle held. A reconstruction may have been missed.", "The remaining notes are on the crystal's structure and ground state.", "The gap in r²SCAN is typically 20 to 30% too narrow, by our tests."], "caution": "Some of these results are doubtful; see the notes after them.", "values": {"surface_energy_J_per_m2": 0.28, "ionisation_energy_eV": 6.14, "electron_affinity_eV": 0.13, "ionisation_energy_hse06_eV": 6.96, "electron_affinity_hse06_eV": -0.19, "filled_surface_states_above_valence_top_eV": 0.25, "tensile_surface_stress_averaged_over_directions_N_per_m": -0.1, "outer_atoms_move_out_from_slab_middle_A": {"K": -0.27}}, "structure": {"cell": {"a": 5.915, "b": 8.299, "c": 8.194}, "sites": [["K", "4c", 0.1528, 0.25, 0], ["N", "4d", 0.2122, 0.6801, 0.25], ["H", "8e", 0.2638, 0.6185, 0.1489], ["S", "4d", 0.328, 0.8622, 0.25], ["O", "4d", 0.4252, 0.3472, 0.25], ["O", "8e", 0.2421, 0.5636, 0.6005]], "relaxed_in": "r²SCAN", "starting_structure": "a calculated one from the Materials Project", "slab": {"atoms": 96, "thickness_A": 17.7, "surface_cell": {"a": 8.19, "b": 8.3, "gamma": 90.0}}}, "ground_state": {"method": "r²SCAN", "program": "dft", "energy_above_hull_meV_per_atom": 69, "magnetic_order": "none"}, "notes_on_the_results": {"notes": ["The gap is wider than any in our tests, so the band edges may be off by more than in those.", "Another cut of this face gives 0.37 J/m²."]}, "run_times": {"this_property": ["The learned potential PET-OMat, first guess at the structure, which DFT may not use (32 atoms): 11 s on 4 vCPUs (Intel Xeon).", "The learned potential PET-OMat, screening and relaxations of candidate slabs, 3 runs (at most 128 atoms): from 2.8 min (1 face) to 15 min (12 faces) on 16 vCPUs, summing to 22 min.", "r²SCAN relaxation in a fixed cell, 8 runs (cell with vacuum): from 21 s (64 atoms, 4 k-points, 6 steps) to 44 s (96 atoms, 6 k-points, 7 steps) on 16 vCPUs (AMD EPYC), summing to 4.1 min.", "r²SCAN single point, 10 runs (cell with vacuum): from 9 s (64 atoms, 6 k-points) to 33 s (96 atoms, 8 k-points) on 16 vCPUs (AMD EPYC), summing to 3.2 min.", "r²SCAN single point, 5 runs: from 18 s (32 atoms, 45 k-points) to 50 s (64 atoms, 4 k-points, cell with vacuum) on 4 vCPUs (Intel Xeon), summing to 2.8 min.", "r²SCAN single point with band energies, 4 runs (96 atoms, cell with vacuum): from 36 s (9 k-points, bands at 16 k-points) to 66 s (8 k-points, bands at 22 k-points) on 16 vCPUs (AMD EPYC), summing to 3.5 min.", "r²SCAN single point with band energies (32 atoms, 16 k-points, bands at 1 k-point): 28 s on 4 vCPUs (Intel Xeon).", "HSE06 single point (32 atoms, 16 k-points): 18 s on 16 vCPUs (AMD EPYC).", "HSE06 single point, 4 runs (64 atoms, cell with vacuum): from 36 s (4 k-points) to 81 s (6 k-points) on 16 vCPUs (AMD EPYC), summing to 4.2 min.", "Together these used 10 vCPU-hours.", "These runs were for 4 cuts of its faces together."]}}